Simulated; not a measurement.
{"formula": "C8H12O2", "space_group": "P2_1/c", "property": "effective masses", "method": {"name": "r²SCAN+rVV10 without spin–orbit coupling or phonons, as the bare bands' conductivity masses, averaged over each edge's carriers at 300 K", "program": "The DFT code and BoltzTraP2 26.3.1"}, "notes": ["A carrier's mass is the harmonic mean over directions.", "The distance to the next band is the least at one k-point, among the states within 0.1 eV of the edge.", "The remaining notes are on the crystal's structure and ground state.", "In a crystal of molecules, the gap in r²SCAN+rVV10 was typically 35 to 45% narrower than by G₀W₀ in our tests."], "caution": "Some of these results are doubtful; see the notes after them.", "structure": {"cell": {"a": 5.768, "b": 6.407, "c": 9.301, "beta": 110.36}, "sites": [["C", "4e", 0.0012, 0.1817, 0.4253], ["C", "4e", 0.1751, 0.2161, 0.0723], ["C", "4e", 0.2277, 0.5867, 0.0516], ["C", "4e", 0.3295, 0.0969, 0.6616], ["H", "4e", 0.0497, 0.7197, 0.6767], ["H", "4e", 0.0761, 0.1365, 0.1369], ["H", "4e", 0.2928, 0.1016, 0.0439], ["H", "4e", 0.3651, 0.7048, 0.0536], ["H", "4e", 0.3043, 0.0725, 0.7715], ["H", "4e", 0.5261, 0.1161, 0.6822], ["O", "4e", 0.1484, 0.4888, 0.9028]], "relaxed_in": "r²SCAN+rVV10", "starting_structure": "a measured one from the Crystallography Open Database"}, "values": {"electron_mass_mₑ": 0.9, "electron_masses_by_direction_mₑ": {"at 8° from a": 0.7, "along b": 0.93, "at 8° from the normal to the ab plane": 1.2}, "electron_density_of_states_mass_mₑ": 0.9, "effective_density_of_conduction_states_at_300_K_per_cm3": 2.1e+19, "conduction_bottom_at": "Γ", "distance_to_the_next_conduction_band_eV": 0.39, "hole_mass_mₑ": 4.6, "hole_masses_by_direction_mₑ": {"at 17° from a": 2.2, "at 17° from the normal to the ab plane": 9.3, "along b": 10}, "hole_density_of_states_mass_mₑ": 5.2, "effective_density_of_valence_states_at_300_K_per_cm3": 3e+20, "valence_top_at": "Γ", "distance_to_the_next_valence_band_eV": 0.0}, "ground_state": {"method": "r²SCAN+rVV10", "program": "dft", "energy_above_hull_meV_per_atom": 167, "magnetic_order": "none"}, "notes_on_the_results": {"notes": ["The remaining notes are on the crystal's structure and ground state.", "Its volume ends 9% smaller and its cell's a ends 6% shorter than in the measured structure from which it began. The calculation leaves out thermal and zero-point expansion."], "on_the_method": {"known_error": "We have no test on crystals of molecules or on bands as narrow as its holes', whose masses depend strongly on the functional, and whose real carriers often hop as small polarons."}}, "run_times": {"this_property": ["r²SCAN+rVV10 single point with band energies, 5 runs (44 atoms, 30 k-points): from 5 s (bands at 57 k-points) to 26 s (bands at 239 k-points) on 16 vCPUs, summing to 92 s.", "BoltzTraP2, band interpolation and Boltzmann transport (44 atoms, 4 bands, 498 irreducible k-points): 5 s on 4 vCPUs (AMD EPYC).", "Together these used 25 vCPU-minutes."]}}